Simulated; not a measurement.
{"formula": "LuAg2", "space_group": "I4/mmm", "property": "relaxed structure and ground state", "method": {"name": "vdW-DF3-opt2", "program": "VASP 6.6.1", "in_general": "The crystal is relaxed with density functional theory in VASP, a plane-wave PAW code, using vdW-DF3-opt2, a nonlocal van der Waals functional, with spin. DFT starts from a learned potential's guess (PET-MAD or PET-OMat) where that lies near the starting structure, and from the starting structure too where the guess goes far. A few collinear magnetic orders are tried wherever a moment survives, and the relaxation keeps the starting symmetry unless such an order lowers it. All this is at 0 K, for perfectly ordered crystals, without zero-point energy, spin–orbit coupling or a Hubbard U. VASP gives the energies, forces and stresses, and our own optimiser moves the atoms and the cell, with the stress corrected for the finite cutoff."}, "values": {"volume_Å3_per_atom": 19.95, "density_g_per_cm3": 10.84, "formation_energy_eV_per_atom": -0.342, "band_gap_eV": 0.0, "magnetic_order": "none"}, "structure": {"cell": {"a": 3.633, "c": 9.071}, "sites": [["Lu", "2a", 0, 0, 0], ["Ag", "4e", 0, 0, 0.3312]], "relaxed_in": "vdW-DF3-opt2", "starting_structure": "a calculated one from the Materials Project", "before_relaxation": {"space_group": "I4/mmm", "cell": {"a": 3.638, "c": 9.055}, "sites": [["Lu", "2a", 0, 0, 0], ["Ag", "4e", 0, 0, 0.3316]]}}, "notes_on_the_results": {"notes": ["Relaxed LuAg₂: space group I4/mmm, 3 atoms in the primitive cell, 19.95 Å³ per atom, 10.84 g/cm³", "Neighbours: Lu has 10 Ag (8 at 2.99 and 2 at 3.00 Å) and 4 Lu at 3.63 Å. Ag has 5 Ag (4 at 2.96 and 1 at 3.06 Å) and 5 Lu (4 at 2.99 and 1 at 3.00 Å).", "Formation energy: −0.342 eV per atom, from hcp Lu (space group P6_3/mmc) and fcc Ag (space group Fm-3m).", "Magnetism: no moments. No lower state came from starting with parallel spins.", "Band gap (vdW-DF3-opt2): none, so it is a metal. The density of states at the Fermi level, averaged over about 0.1 eV, is 0.35 per eV per atom."]}, "run_times": {"this_calculation": ["VASP, vdW-DF3-opt2 single point, 3 runs (3 atoms, light settings): from 22 s (400 k-points) to 40 s (400 k-points, spin-polarised) on 16 vCPUs, summing to 91 s.", "The learned potential PET-OMat, finite-difference Hessian to precondition DFT's relaxation, 2 runs (3 atoms): 10 s each on 4 vCPUs (Intel Xeon).", "VASP, vdW-DF3-opt2 relaxation, 2 runs (3 atoms, 3 steps): 2.4 min (400 k-points) and 4.2 min (1,944 k-points) on 16 vCPUs.", "VASP, vdW-DF3-opt2 single point with band energies (3 atoms, 864 k-points, bands at 153 k-points): 65 s on 16 vCPUs (AMD EPYC).", "Together these used 2.5 vCPU-hours."]}}